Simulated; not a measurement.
{"film": "amorphous InGaZnO₄ (cooled at 270 K/ps)", "defect": "one added H", "series": "Added H atoms in amorphous InGaZnO₄ (cooled at 270 K/ps), from site to site", "method": "Plane-wave PAW DFT in our DFT code, at the one k-point (¼, ¼, ¼) and at the film's own fixed lattice. r²SCAN found the structures, with the middle of a smooth cutoff at 330 eV in the searches and then at 540 eV. HSE06, DD-PBE0 and HISS are single points at those structures, at 510 eV. DD-PBE0 has 1/ε∞ = 0.279 of exact exchange, by the film's calculated ε∞, and HISS is a double range-separated hybrid. An even number of electrons was relaxed without spin, and then tested for a lower magnetic state in r²SCAN, but in the hybrids only at saddles with a narrow gap. \"HSE06, relaxed\" is no single point, but has each structure converged again in HSE06. At each charge DFT relaxed starting structures about the site, and for a full shell that stayed there a learned potential proposed more. The lowest form at the site was taken, which needn't be the lowest in the cell. Where hops were searched, it then settled, step by step, into any lower minimum that it reaches with its electrons kept, either over less than 0.2 eV or, if that minimum is no hop away, by a way no higher than its lowest hop. Values are for the settled form unless they say otherwise. H was searched throughout one sphere, of radius 3.5 Å about an O, so its forms lie at different places. At +1 it's a hydroxyl. At −1 it was searched as H⁻ on metal, and separately as a hydroxyl beside two electrons that metals trap within 4.2 Å of the H, and a level takes the lower of those in each method unless it says otherwise. That second search mostly began by drawing two metals together as the O between them made way. It had no learned potential, hops or settling, so how fast its form arises is unknown, and charge 0 wasn't started from it. A hop moves an O or H by over 1.5 Å to another site, or changes what an H is bonded to. It keeps any trapped electrons at every minimum and saddle on its way, and in r²SCAN has a barrier back of at least 0.15 eV. Its barrier is r²SCAN's highest saddle over the start, with no zero-point energy or correction for images. Where it has several, those within 0.1 eV of that one were tested too, and some lower ones, as where its prefactor is large. Its rate adds the waiting time over any of them that lengthens the wait by a quarter or more in some method. An untested one may still be the slowest. A rate is along that one way, and counts no time in any minimum but the start. A hop's end may fall further. A single hop may be undone, so these aren't the activation energies of diffusion. Climbing-image nudged elastic bands (NEBs) ran towards the likeliest neighbouring minima. A saddle was sought at each hump, and any that converged was relaxed down both sides, until saddles, or NEBs with no hump, joined the two ends, or a few rounds had run. The lowest hops found are given, with each sort of end in turn. Rates are from harmonic transition-state theory with quantum modes and no thermal expansion, times Skodje and Truhlar's tunnelling factor for a parabolic barrier. A prefactor is one saddle's rate divided by exp(−barrier/kT), so it includes the zero-point energy, which the barrier leaves out. Every method's rate has r²SCAN's prefactor, in which any other mode within 15 cm⁻¹ of zero counts as 15. The modes are the whole cell's, at the lower cutoff. Structures and charges are r²SCAN's. In, Ga and Zn count as bonded to O within 2.65, 2.35 and 2.5 Å, and to H within 2.45, 2.2 and 2.25. A bond to O is broken or made if it passes that by 0.15 Å on both sides. Coordinates are in Å from the O, the vacant site, the H or the middle of two H.", "film's_making": "The film is modelled by 8 cubic, periodic and stoichiometric cells of 168 atoms, with no surface and no hydrogen of their own. A learned potential cooled each from a melt, at 270 K/ps from 1,900 to 700 K, at no pressure. r²SCAN relaxed the cells to zero pressure, though a cube keeps a shear stress of about 1 GPa, and aged them: it put a vacancy (neutral, and +2) or a proton at each O, or a hydride beside each metal atom, relaxed, undid that and relaxed again, and kept any form that was over 0.04 eV lower with no O–O or metal–metal bond. A wider search can still find lower ones. A sputtered or ALD film isn't made so, and its structure may differ.", "known_errors": "At 34 sites r²SCAN's search was repeated with twice the effort and another seed. Of their 50 lowest barriers, 37 stayed within 0.05 eV. The rest moved by a median of 24%, and three several-fold, mostly as the defect began in another form. At the full cutoff and with opposite finite differences, 12 hops' r²SCAN prefactors moved by 0.08 of a decade (root mean square; 20%), but the harmonic approximation itself wasn't tested. Converged again in cells eight times as large, in r²SCAN at the lower cutoff, 61 barriers moved by 0.10 eV (root mean square; 12% of their mean), and most where the defect rearranges the film widely. Nine more had saddles whose filled level lay over r²SCAN's conduction edge or within 0.3 eV of it, and at least four of those ionised. Even with their electrons kept at the defect, the nine fell by 25% on average (17% in HSE06 at those structures), and two by over 75%. At the same structures, 31 r²SCAN barriers differed in VASP by 0.05 eV (root mean square; 6%). Against the RPA at the same structures, 36 barriers of defects with H were on average 12% lower in r²SCAN, and 7 to 8% in HSE06 and DD-PBE0, while HISS's scattered by 12%. For 24 of bare vacancies, the root mean square difference was 5% in HSE06 and DD-PBE0, 10% in r²SCAN and 14% in HISS. ", "lab_check": "We found no measurement of single hops in a film, or of H⁻'s, so only H⁺'s long-range diffusion was tested. For H⁺ in crystalline In₂O₃, HSE06's diffusivity at 450 °C was 6 times the measured one, within our bar of 30 times, but its activation energy was 44% (0.21 eV) too high, which misses our bar of 25%. In amorphous InGaZnO₄, HSE06's diffusivity (a geometric mean of eight cells) was off from four measured ones by a factor of 12 (from the logarithms' root mean square), within the bar of 30, being about 12 times too low at 100 °C and 19 times too high at 400. Its activation energy was 54% (0.44 eV) over the slope through those four, which misses the bar of 25%, and the other methods' were 46 to 68% over. The search was widened after the first comparison, in which HSE06 had a factor of 14 and 61%. The four are from one study, by way of a later paper's figure, of films rich in H whose ratio we took to be 1:1:1, and don't lie on one line: deuterium's slope up to 200 °C is 0.89 eV, and H's from 300 °C is 1.29. In crystalline ZnO, where we set no bar as measured slopes disagree, HSE06's diffusivity at 300 °C was about 85 times two measured ones, which traps may lower. Models of films' anneals and transistors' drift that were built on like calculations have missed their tests against measurements.", "cell": {"atoms": "In24 Ga24 Zn24 O96", "side_Å": 13.06, "film's_density_g/cm³": 5.75}, "site": "cell 1, site 118, an O that was chosen at random, apart from its cell's others", "charges": [{"charge": "+1", "start": {"hydrogen_is": "a hydroxyl", "hydrogen": [{"nearest_O_Å": 0.974, "next_O_Å": 2.02, "between_those_O_Å": 2.86, "nearest_O's_metals": "Ga at 2.02 Å (5 O), Zn at 2.07 Å (5 O), In at 2.23 Å (5 O)", "Bader_charge_e": 0.61}]}, "search": "31 relaxations at neighbouring places, 39 NEBs and 47 saddles", "hops": [{"hop": "the proton moves to another O", "saddles_on_the_way": 1, "H_moves_Å": [1.21], "film's_change": {"furthest_move": "O by 0.55 Å", "move_over_0.5_Å": "1 O", "bonds_broken": "1 Ga–O and 1 Zn–O"}, "saddle": {"its_unstable_mode_moves_most": "H", "hydrogen": [{"nearest_O_Å": 1.206, "next_O_Å": 1.26, "between_those_O_Å": 2.46, "nearest_O's_metals": "Ga at 1.95 Å (4 O), Zn at 1.99 Å (4 O), In at 2.22 Å (5 O)", "Bader_charge_e": 0.62}], "atoms_within_3.5_Å_of_the_moving_H_xyz": "H 0.00 0.00 0.00; O -0.07 1.19 -0.19; O 0.21 -1.23 0.14; Ga 1.76 1.28 -0.84; Zn -1.66 -1.50 0.92; O 1.51 -0.03 -2.16; O 2.46 0.83 0.79; In 2.14 -1.28 1.26; Zn -0.95 1.93 -1.81; In 0.96 -2.10 -1.75; O -2.41 0.09 1.70; O 1.06 -0.27 2.82; In -0.63 3.07 0.84; Zn -3.38 0.67 0.04", "imaginary_wavenumber_cm⁻¹": 896}, "end": {"hydrogen_is": "a hydroxyl", "hydrogen": [{"nearest_O_Å": 1.006, "next_O_Å": 1.66, "between_those_O_Å": 2.67, "nearest_O's_metals": "Zn at 2.13 Å (4 O), In at 2.26 Å (6 O), In at 2.28 Å (6 O)", "Bader_charge_e": 0.62}]}, "end_over_the_start_eV": {"r²SCAN": 0.22, "HSE06": 0.24, "DD-PBE0": 0.24, "HISS": 0.24, "HSE06, relaxed": 0.24}, "barrier_eV": {"r²SCAN": 0.39, "HSE06": 0.43, "DD-PBE0": 0.45, "HISS": 0.51, "HSE06, relaxed": 0.43}, "barrier's_range_across_methods": {"eV": 0.12, "percent_of_their_mean": 26}, "zero-point_change_eV": -0.13, "rates": {"100 °C": {"prefactor_THz": 660.0, "log10_of_the_rate_per_second": {"r²SCAN": 9.5, "HSE06": 9.0, "DD-PBE0": 8.7, "HISS": 8.0, "HSE06, relaxed": 9.0}, "range_in_decades": 1.6, "H's_rate_over_D's": 3.6}, "250 °C": {"prefactor_THz": 210.0, "log10_of_the_rate_per_second": {"r²SCAN": 10.6, "HSE06": 10.2, "DD-PBE0": 10.0, "HISS": 9.4, "HSE06, relaxed": 10.1}, "range_in_decades": 1.1, "H's_rate_over_D's": 2.6}, "400 °C": {"prefactor_THz": 120.0, "log10_of_the_rate_per_second": {"r²SCAN": 11.1, "HSE06": 10.8, "DD-PBE0": 10.7, "HISS": 10.3, "HSE06, relaxed": 10.8}, "range_in_decades": 0.9, "H's_rate_over_D's": 2.2}}}, {"hop": "the proton moves to another O", "saddles_on_the_way": 3, "H_moves_Å": [3.22], "film's_change": {"furthest_move": "Zn by 1.57 Å", "move_over_0.5_Å": "1 Zn and 3 O", "bonds_broken": "1 Ga–O and 2 Zn–O", "bonds_made": "2 Zn–O"}, "saddle": {"its_unstable_mode_moves_most": "H", "hydrogen": [{"nearest_O_Å": 1.098, "next_O_Å": 1.35, "between_those_O_Å": 2.41, "nearest_O's_metals": "Ga at 1.88 Å (4 O), Zn at 1.97 Å (4 O), Zn at 2.11 Å (4 O)", "Bader_charge_e": 0.63}], "atoms_within_3.5_Å_of_the_moving_H_xyz": "H 0.00 0.00 0.00; O -0.94 -0.25 -0.51; O 1.15 -0.17 0.68; Zn 0.54 -1.40 -1.48; Zn -1.80 -0.99 1.10; O -0.43 2.29 0.47; Ga -1.75 1.19 -1.41; In 0.84 1.55 1.85; O 1.01 0.08 -2.52; Ga 2.90 -0.32 0.19; O -0.80 -1.53 2.74; O 2.83 -1.68 -1.10", "imaginary_wavenumber_cm⁻¹": 144}, "end": {"hydrogen_is": "a hydroxyl", "hydrogen": [{"nearest_O_Å": 0.997, "next_O_Å": 1.65, "between_those_O_Å": 2.63, "nearest_O's_metals": "Zn at 2.01 Å (4 O), In at 2.05 Å (5 O), Zn at 2.27 Å (5 O)", "Bader_charge_e": 0.62}]}, "end_over_the_start_eV": {"r²SCAN": 0.06, "HSE06": 0.07, "DD-PBE0": 0.1, "HISS": 0.14, "HSE06, relaxed": 0.08}, "barrier_eV": {"r²SCAN": 0.59, "HSE06": 0.64, "DD-PBE0": 0.68, "HISS": 0.79, "HSE06, relaxed": 0.64}, "barrier's_range_across_methods": {"eV": 0.2, "percent_of_their_mean": 31}, "zero-point_change_eV": -0.13, "other_saddles_that_slow_it": [{"over_r²SCAN's_highest_eV": {"r²SCAN": -0.06, "HSE06": -0.07, "DD-PBE0": -0.09, "HISS": -0.19}, "imaginary_wavenumber_cm⁻¹": 438, "zero-point_change_eV": -0.05, "prefactor_THz": {"100 °C": 210.0, "250 °C": 180.0, "400 °C": 180.0}}, {"over_r²SCAN's_highest_eV": {"r²SCAN": -0.09, "HSE06": -0.13, "DD-PBE0": -0.15, "HISS": -0.21}, "imaginary_wavenumber_cm⁻¹": 82, "zero-point_change_eV": -0.03, "prefactor_THz": {"100 °C": 42.0, "250 °C": 40.0, "400 °C": 39.0}}], "rates": {"100 °C": {"prefactor_THz": 600.0, "log10_of_the_rate_per_second": {"r²SCAN": 6.5, "HSE06": 6.0, "DD-PBE0": 5.5, "HISS": 4.1, "HSE06, relaxed": 6.0}, "range_in_decades": 2.4, "H's_rate_over_D's": 1.5}, "250 °C": {"prefactor_THz": 250.0, "log10_of_the_rate_per_second": {"r²SCAN": 8.4, "HSE06": 8.1, "DD-PBE0": 7.7, "HISS": 6.8, "HSE06, relaxed": 8.1}, "range_in_decades": 1.6, "H's_rate_over_D's": 1.4}, "400 °C": {"prefactor_THz": 160.0, "log10_of_the_rate_per_second": {"r²SCAN": 9.5, "HSE06": 9.2, "DD-PBE0": 8.9, "HISS": 8.2, "HSE06, relaxed": 9.2}, "range_in_decades": 1.2, "H's_rate_over_D's": 1.3}}, "notes": ["Its rates, and H's over D's (in r²SCAN), count the other saddles given too, while the barrier and the prefactor beside them are those of r²SCAN's highest alone. A height over it is from single points at both saddles, as the search left them, with spin tested only at a narrow gap. Relaxed HSE06 takes HSE06's."]}, {"hop": "the proton moves to another O", "saddles_on_the_way": 1, "H_moves_Å": [2.2], "film's_change": {"furthest_move": "Zn by 0.74 Å", "move_over_0.5_Å": "1 Zn", "bonds_broken": "1 Zn–O"}, "saddle": {"its_unstable_mode_moves_most": "H", "hydrogen": [{"nearest_O_Å": 1.18, "next_O_Å": 1.25, "between_those_O_Å": 2.42, "nearest_O's_metals": "Ga at 1.87 Å (4 O), In at 2.16 Å (5 O), Zn at 2.26 Å (4 O)", "Bader_charge_e": 0.62}], "atoms_within_3.5_Å_of_the_moving_H_xyz": "H 0.00 0.00 0.00; O 1.02 0.08 0.59; O -1.13 0.11 -0.52; Zn 0.88 1.43 -1.22; Zn -1.94 -0.75 0.98; O 0.05 2.62 -0.05; In 0.75 1.89 1.74; Ga 2.81 -0.16 0.10; Ga -1.97 1.33 -1.59; O 0.84 0.37 -2.76; O -0.91 -1.30 2.61; O 2.91 1.27 -1.12; Zn -0.12 -2.86 1.83; O -1.97 -2.72 0.66; O 2.90 -1.42 -1.23", "imaginary_wavenumber_cm⁻¹": 740}, "end": {"hydrogen_is": "a hydroxyl", "hydrogen": [{"nearest_O_Å": 0.995, "next_O_Å": 1.66, "between_those_O_Å": 2.62, "nearest_O's_metals": "Ga at 1.85 Å (4 O), Zn at 1.93 Å (4 O)", "Bader_charge_e": 0.62}]}, "end_over_the_start_eV": {"r²SCAN": 0.57, "HSE06": 0.59, "DD-PBE0": 0.6, "HISS": 0.62, "HSE06, relaxed": 0.59}, "barrier_eV": {"r²SCAN": 0.75, "HSE06": 0.78, "DD-PBE0": 0.8, "HISS": 0.84, "HSE06, relaxed": 0.78}, "barrier's_range_across_methods": {"eV": 0.1, "percent_of_their_mean": 12}, "zero-point_change_eV": -0.12, "rates": {"100 °C": {"prefactor_THz": 200.0, "log10_of_the_rate_per_second": {"r²SCAN": 4.2, "HSE06": 3.8, "DD-PBE0": 3.5, "HISS": 2.9, "HSE06, relaxed": 3.7}, "range_in_decades": 1.3, "H's_rate_over_D's": 3.8}, "250 °C": {"prefactor_THz": 65.0, "log10_of_the_rate_per_second": {"r²SCAN": 6.6, "HSE06": 6.3, "DD-PBE0": 6.1, "HISS": 5.7, "HSE06, relaxed": 6.3}, "range_in_decades": 0.9, "H's_rate_over_D's": 2.7}, "400 °C": {"prefactor_THz": 36.0, "log10_of_the_rate_per_second": {"r²SCAN": 8.0, "HSE06": 7.7, "DD-PBE0": 7.6, "HISS": 7.2, "HSE06, relaxed": 7.7}, "range_in_decades": 0.7, "H's_rate_over_D's": 2.3}}}], "notes": ["It also shifts to and from a neighbouring place, over less than 0.2 eV and with too low a barrier back to count as a hop."]}, {"charge": "−1", "start": {"hydrogen_is": "H on metal", "hydrogen": [{"nearest_O_Å": 2.715, "its_metals": "Ga at 1.55 Å (3 O)", "Bader_charge_e": -0.38}]}, "search": "62 relaxations at neighbouring places, 29 NEBs and 37 saddles", "ionising": "It can give electrons to the conduction band, as it becomes a hydroxyl. In r²SCAN the lowest such way found has its top 1.63 eV over the start. That is only an upper bound, and has no rate, since the band lies well over its true edge at this k-point.", "hops": [{"hop": "H moves among the metals", "saddles_on_the_way": 2, "H_moves_Å": [3.61], "film's_change": {"furthest_move": "Ga by 1.61 Å", "move_over_0.5_Å": "1 Ga, 3 O and 2 Zn", "bonds_broken": "1 Ga–O and 3 Zn–O", "bonds_made": "1 Ga–O and 3 Zn–O"}, "saddle": {"its_unstable_mode_moves_most": "H", "hydrogen": [{"nearest_O_Å": 2.508, "its_metals": "Ga at 1.58 Å (3 O)", "Bader_charge_e": -0.41}], "atoms_within_3.5_Å_of_the_moving_H_xyz": "H 0.00 0.00 0.00; Ga 0.96 1.02 0.74; Ga 1.51 -1.41 -0.83; O 2.38 0.20 -0.76; O 0.14 1.32 2.33; O 0.72 -2.60 0.35; O 0.13 -1.86 -2.00; O 1.49 2.61 0.00; Zn -2.03 -1.65 -1.70; O -2.68 -1.62 0.07; O -2.80 1.46 0.71; Zn 1.89 1.96 -1.81; O -0.61 -1.38 3.07", "imaginary_wavenumber_cm⁻¹": 108}, "end": {"hydrogen_is": "H on metal", "hydrogen": [{"nearest_O_Å": 2.484, "its_metals": "Ga at 1.65 Å (4 O), In at 2.16 Å (5 O)", "Bader_charge_e": -0.48}]}, "end_over_the_start_eV": {"r²SCAN": 0.23, "HSE06": 0.28, "DD-PBE0": 0.28, "HISS": 0.34, "HSE06, relaxed": 0.29}, "barrier_eV": {"r²SCAN": 0.5, "HSE06": 0.57, "DD-PBE0": 0.58, "HISS": 0.68, "HSE06, relaxed": 0.57}, "barrier's_range_across_methods": {"eV": 0.18, "percent_of_their_mean": 30}, "zero-point_change_eV": -0.03, "other_saddles_that_slow_it": [{"over_r²SCAN's_highest_eV": {"r²SCAN": -0.07, "HSE06": -0.09, "DD-PBE0": -0.11, "HISS": -0.16}, "imaginary_wavenumber_cm⁻¹": 44, "zero-point_change_eV": -0.01, "prefactor_THz": {"100 °C": 6.5, "250 °C": 6.7, "400 °C": 6.7}}], "rates": {"100 °C": {"prefactor_THz": 13.0, "log10_of_the_rate_per_second": {"r²SCAN": 6.2, "HSE06": 5.4, "DD-PBE0": 5.2, "HISS": 3.9, "HSE06, relaxed": 5.3}, "range_in_decades": 2.3, "H's_rate_over_D's": 1.0}, "250 °C": {"prefactor_THz": 11.0, "log10_of_the_rate_per_second": {"r²SCAN": 8.0, "HSE06": 7.5, "DD-PBE0": 7.4, "HISS": 6.5, "HSE06, relaxed": 7.4}, "range_in_decades": 1.6, "H's_rate_over_D's": 1.0}, "400 °C": {"prefactor_THz": 11.0, "log10_of_the_rate_per_second": {"r²SCAN": 9.1, "HSE06": 8.6, "DD-PBE0": 8.6, "HISS": 7.9, "HSE06, relaxed": 8.6}, "range_in_decades": 1.2, "H's_rate_over_D's": 1.0}}, "notes": ["Its rates, and H's over D's (in r²SCAN), count the other saddle given too, while the barrier and the prefactor beside them are those of r²SCAN's highest alone. A height over it is from single points at both saddles, as the search left them, with spin tested only at a narrow gap. Relaxed HSE06 takes HSE06's."]}, {"hop": "H moves among the metals", "saddles_on_the_way": 6, "at_the_highest": "a rearrangement on the way", "H_moves_Å": [2.66], "film's_change": {"furthest_move": "O by 1.95 Å", "move_over_0.5_Å": "5 O, 1 Ga and 2 Zn", "bonds_broken": "1 Ga–O and 4 Zn–O", "bonds_made": "1 In–O, 1 Ga–O and 3 Zn–O"}, "saddle": {"its_unstable_mode_moves_most": "Zn", "hydrogen": [{"nearest_O_Å": 2.527, "its_metals": "In at 1.84 Å (6 O), Zn at 2.16 Å (3 O)", "Bader_charge_e": -0.43}], "atoms_within_3.5_Å_of_the_moving_H_xyz": "H 0.00 0.00 0.00; In -0.72 0.44 -1.64; Zn 2.07 0.63 0.09; O 1.63 1.00 -1.65; O -0.89 -1.88 -1.75; O -2.16 1.71 -0.34; O -1.94 0.19 2.36; O 2.64 -1.10 1.13; Zn -1.18 -2.98 -0.11; Ga -3.00 0.88 1.02; O 2.40 1.35 1.80; O 0.98 -3.24 -0.40", "imaginary_wavenumber_cm⁻¹": 84}, "end": {"hydrogen_is": "H on metal", "hydrogen": [{"nearest_O_Å": 2.6, "its_metals": "Ga at 1.74 Å (4 O), Zn at 1.76 Å (3 O)", "Bader_charge_e": -0.48}]}, "end_over_the_start_eV": {"r²SCAN": -0.07, "HSE06": -0.02, "DD-PBE0": -0.04, "HISS": -0.09, "HSE06, relaxed": -0.02}, "barrier_eV": {"r²SCAN": 0.85, "HSE06": 0.81, "DD-PBE0": 0.8, "HISS": 0.82, "HSE06, relaxed": 0.81}, "barrier's_range_across_methods": {"eV": 0.04, "percent_of_their_mean": 5}, "zero-point_change_eV": -0.02, "other_saddles_that_slow_it": [{"over_r²SCAN's_highest_eV": {"r²SCAN": -0.01, "HSE06": 0.04, "DD-PBE0": 0.04, "HISS": 0.01}, "imaginary_wavenumber_cm⁻¹": 80, "zero-point_change_eV": -0.03, "prefactor_THz": {"100 °C": 180.0, "250 °C": 170.0, "400 °C": 160.0}}, {"over_r²SCAN's_highest_eV": {"r²SCAN": -0.02, "HSE06": 0.03, "DD-PBE0": 0.02, "HISS": -0.04}, "imaginary_wavenumber_cm⁻¹": 68, "zero-point_change_eV": -0.01, "prefactor_THz": {"100 °C": 9.6, "250 °C": 9.7, "400 °C": 9.7}}], "rates": {"100 °C": {"prefactor_THz": 12.0, "log10_of_the_rate_per_second": {"r²SCAN": 1.4, "HSE06": 1.4, "DD-PBE0": 1.6, "HISS": 1.8, "HSE06, relaxed": 1.4}, "range_in_decades": 0.5, "H's_rate_over_D's": 1.3}, "250 °C": {"prefactor_THz": 11.0, "log10_of_the_rate_per_second": {"r²SCAN": 4.6, "HSE06": 4.7, "DD-PBE0": 4.8, "HISS": 5.0, "HSE06, relaxed": 4.7}, "range_in_decades": 0.3, "H's_rate_over_D's": 1.2}, "400 °C": {"prefactor_THz": 9.9, "log10_of_the_rate_per_second": {"r²SCAN": 6.4, "HSE06": 6.4, "DD-PBE0": 6.6, "HISS": 6.7, "HSE06, relaxed": 6.4}, "range_in_decades": 0.3, "H's_rate_over_D's": 1.1}}, "notes": ["Its rates, and H's over D's (in r²SCAN), count the other saddles given too, while the barrier and the prefactor beside them are those of r²SCAN's highest alone. A height over it is from single points at both saddles, as the search left them, with spin tested only at a narrow gap. Relaxed HSE06 takes HSE06's."]}], "notes": ["The search also has a saddle that r²SCAN converged from a structure to which HSE06 had carried a higher one."]}], "note_on_the_runs": "A run of rough relaxations has up to four, with the time of all and the steps of the longest.", "run_times": ["rough r²SCAN relaxations of a search, in our DFT code, 27 runs (169 atoms): 68 to 704 s each on 8 vCPUs (AMD EPYC, Intel Xeon).", "rough r²SCAN bands, with their saddles and descents, in our DFT code, 68 runs (169 atoms): 99 to 3,394 s each on 8 vCPUs (AMD EPYC, Intel Xeon).", "r²SCAN saddle search and single point, in our DFT code, 7 runs (169 atoms): 267 to 672 s each on 8 vCPUs (AMD EPYC, Intel Xeon).", "single points in HSE06, DD-PBE0, HISS, with the search for lower states, in our DFT code, 9 runs (169 atoms): 37 to 54 s each on one H200.", "HSE06 saddle search and single point, in our DFT code, 3 runs (169 atoms): 27 to 66 s each on one H200.", "r²SCAN relaxation and single point, in our DFT code, 5 runs (169 atoms): 224 to 344 s each on 8 vCPUs (AMD EPYC).", "HSE06 relaxation and single point, in our DFT code, 5 runs (169 atoms): 23 to 32 s each on one H200.", "the whole cell's rough r²SCAN force constants, by finite differences, in our DFT code, 6 runs (169 atoms): 169 to 187 s each on one H200.", "HSE06 saddle search and single point, in our DFT code, 3 runs (169 atoms): 29 to 31 s each on one H100.", "a rough r²SCAN saddle and its descents, in our DFT code (169 atoms): 1,945 s on 4 vCPUs (Intel Xeon).", "single points in HSE06, DD-PBE0, HISS, with the search for lower states, in our DFT code (169 atoms): 39 s on one H100.", "the whole cell's rough r²SCAN force constants, by finite differences, in our DFT code, 8 runs (169 atoms): 187 to 256 s each on one H100.", "single points in r²SCAN, HSE06, DD-PBE0, HISS, with the search for lower states, in our DFT code, 10 runs (169 atoms): 41 to 56 s each on one H100."]}